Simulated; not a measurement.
{"formula": "BaAl2(P2O7)2", "space_group": "P-1", "property": "Seebeck coefficient against doping and temperature", "of": {"carriers": "electrons"}, "method": {"name": "Boltzmann equation at a constant relaxation time, on r²SCAN's bands with spin–orbit coupling", "program": "The DFT code and BoltzTraP2 26.3.1", "known_error": "In our only tests with gaps over 1 eV in r²SCAN, on three oxides and TiCoSb, whose gaps reach 2.2 eV, it fell short of all 14 measured coefficients, typically by a third."}, "notes": ["BoltzTraP2 interpolated the bands from 308 k-points that symmetry leaves distinct, and misses further points near the edges by about 1 meV.", "Each mass is that of one parabolic band with as many electrons and the same conductivity or Seebeck coefficient.", "The values without an axis are for grains of all orientations side by side. In so low a symmetry the axes are the conductivity's principal ones, which are found anew at each doping and temperature.", "While one sign of carrier conducts, the coefficient depends on how the relaxation time changes with energy, and not on its length. The second set of values has scattering in proportion to the density of states, which in doped crystals missed measurements by more, nearly always falling short, and sometimes had the wrong sign.", "The highest power factor is sought among the dopings of 10¹⁷ to 10²¹ per cm³ that give the coefficient the carriers' own sign, and leave the Fermi level within 0.5 eV of the gap.", "Doping only moves the Fermi level in the static crystal's bands, which is crude at 10²¹ per cm³. Phonon drag and polarons are left out, and whether the crystal can be so doped or so heated isn't calculated.", "The remaining notes are on the crystal's structure and ground state.", "The gap in r²SCAN is typically 20 to 30% too narrow, by our tests."], "values": {"net_doping_per_cm3": [1e+18, 1e+19, 1e+20, 1e+21], "seebeck_coefficient_microvolt_per_K": {"300 K": [-438, -245, -87, -15], "600 K": [-529, -332, -151, -31], "900 K": [-583, -385, -196, -48]}, "seebeck_coefficient_with_scattering_by_density_of_states_microvolt_per_K": {"300 K": [-385, -196, -52, 38], "600 K": [-472, -277, -99, 41], "900 K": [-523, -326, -137, 26]}, "seebeck_coefficient_by_axis_microvolt_per_K": {"best conducting": {"300 K": [-439, -246, -90, -26], "600 K": [-533, -337, -157, -47], "900 K": [-592, -395, -207, -64]}, "second": {"300 K": [-437, -244, -87, -17], "600 K": [-528, -332, -150, -33], "900 K": [-582, -385, -196, -49]}, "third": {"300 K": [-436, -243, -85, 13], "600 K": [-523, -326, -143, 5], "900 K": [-570, -373, -181, -13]}}, "conductivity_over_relaxation_time_1e18_per_ohm_m_s": {"300 K": [0.042, 0.41, 3.8, 20], "600 K": [0.038, 0.38, 3.5, 18], "900 K": [0.032, 0.32, 3.0, 15]}, "conductivity_over_relaxation_time_by_axis_1e18_per_ohm_m_s": {"best conducting": {"300 K": [0.046, 0.46, 4.4, 28], "600 K": [0.043, 0.43, 4.1, 25], "900 K": [0.038, 0.38, 3.6, 21]}, "second": {"300 K": [0.04, 0.4, 3.7, 19], "600 K": [0.037, 0.36, 3.4, 17], "900 K": [0.031, 0.31, 2.8, 15]}, "third": {"300 K": [0.038, 0.38, 3.4, 12], "600 K": [0.034, 0.34, 3.1, 11], "900 K": [0.028, 0.27, 2.5, 9.6]}}, "fermi_level_above_the_conduction_band_bottom_eV": {"300 K": [-0.07, 0.0, 0.11, 0.4], "600 K": [-0.19, -0.07, 0.09, 0.37], "900 K": [-0.34, -0.16, 0.04, 0.33]}, "conductivity_mass_in_electron_masses": {"300 K": [0.68, 0.68, 0.74, 1.4], "600 K": [0.74, 0.75, 0.8, 1.6], "900 K": [0.87, 0.88, 0.95, 1.9]}, "seebeck_mass_in_electron_masses": {"300 K": [0.65, 0.65, 0.66, 0.49], "600 K": [0.66, 0.66, 0.66, 0.52], "900 K": [0.67, 0.67, 0.67, 0.54]}, "highest_power_factor_over_relaxation_time_1e10_W_per_m_K2_s": {"300 K": 3.2, "600 K": 8.0, "900 K": 12}, "doping_at_that_power_factor_per_cm3": {"300 K": 4e+19, "600 K": 1e+20, "900 K": 1e+20}, "seebeck_coefficient_at_that_power_factor_microvolt_per_K": {"300 K": -136, "600 K": -151, "900 K": -168}, "gap_of_these_bands_eV": 6.34}, "structure": {"cell": {"a": 6.041, "b": 6.088, "c": 7.778, "alpha": 96.59, "beta": 102.3, "gamma": 104.67}, "sites": [["Ba", "1a", 0, 0, 0], ["Al", "2i", 0.3775, 0.6907, 0.2293], ["P", "2i", 0.1808, 0.4648, 0.8073], ["P", "2i", 0.4881, 0.2444, 0.3372], ["O", "2i", 0.0747, 0.6762, 0.2627], ["O", "2i", 0.2259, 0.6382, 0.9772], ["O", "2i", 0.2464, 0.6144, 0.6593], ["O", "2i", 0.3238, 0.3692, 0.2371], ["O", "2i", 0.3328, 0.3001, 0.8288], ["O", "2i", 0.4293, 0.0077, 0.2225], ["O", "2i", 0.4789, 0.2409, 0.5271]], "relaxed_in": "r²SCAN", "starting_structure": "a guess, made by putting other elements into another crystal's structure, and relaxing or resizing it with learned potentials"}, "ground_state": {"method": "r²SCAN", "program": "dft", "energy_above_hull_meV_per_atom": 0, "magnetic_order": "none"}, "notes_on_the_results": {"notes": ["The bands have a gap of 6.34 eV, against a gap of 6.34 eV without spin–orbit coupling.", "Within 0.3 eV of their bottom, the conduction bands have minima at Γ (one valley)."]}, "run_times": {"this_property": ["r²SCAN+SOC single point with band energies, 3 runs (21 atoms, 45 k-points): from 25 s (bands at 53 k-points) to 97 s (bands at 221 k-points) on 16 vCPUs, summing to 2.6 min.", "BoltzTraP2, band interpolation and Boltzmann transport (21 atoms, 11 bands, 308 irreducible k-points): 8 s on 4 vCPUs (AMD EPYC).", "BoltzTraP2, band interpolation and search for valleys (21 atoms, 11 bands, 308 irreducible k-points): 3 s on 4 vCPUs (AMD EPYC).", "Together these used 42 vCPU-minutes."]}}